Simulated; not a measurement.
{"formula": "BaTeO3", "space_group": "P2_1/m", "property": "point defect", "of": {"defect": "Cl on O's site", "site": ["O", "2e", 0.8453, 0.25, 0.8872]}, "method": {"name": "r²SCAN supercell at one k-point, searched from several starting structures in PBEsol, corrected for its size, and set against HSE06's band edges", "program": "VASP 6.6.1, with our DFT code for the band edges and the permittivity, and pydefect 0.10.1 for the correction", "known_error": "Twenty donors' levels were 0.15 eV from measured ones on average, but the seven deeper than 0.1 eV were 0.4 off and the worst 1.4; formation energies were 0.5 eV off for Schottky and Frenkel pairs, nearly all in halides, and a like calculation of neutral oxygen vacancies was 0.8 eV off."}, "notes": ["Charges from +1 to −1 were calculated, in a supercell of 60 atoms whose images lie 11.2 Å apart. There, at one mean-value k-point, away from Γ, VASP relaxed nine defect structures with PBEsol, and then, with r²SCAN, the best at each charge that the defect held. A relaxation stops, often at its first step in the second functional, once it is predicted to gain under 4 meV more in the first or 8 meV in the second, and that gain is counted. One that runs out of steps may have up to 50 meV left. The size correction (after Kumagai and Oba) uses a static permittivity of 8.9 to 19.6 by axis. Of two sites it is on the one that is lowest at a charge of +1, by 1.22 eV in PBEsol. Its other charges were started only there, and on another site its levels may differ.", "The remaining notes are on the crystal's structure and ground state.", "The gap in r²SCAN is typically 20 to 30% too narrow, by our tests."], "caution": "Some of these results are doubtful; see the notes after them.", "structure": {"cell": {"a": 4.638, "b": 5.937, "c": 7.102, "beta": 106.33}, "sites": [["Ba", "2e", 0.1608, 0.25, 0.3107], ["Te", "2e", 0.4292, 0.25, 0.8505], ["O", "2e", 0.8453, 0.25, 0.8872], ["O", "4f", 0.3223, 0.0123, 0.672]], "relaxed_in": "r²SCAN", "starting_structure": "a measured one from the Crystallography Open Database"}, "values": {"host_band_gap_eV": 3.9, "stable_charges": [1], "further_charges_may_be_stable": true, "transition_levels": [], "formation_energy_with_fermi_level_at_valence_band_top_eV": {"+1": -1.08}, "formation_energy_with_fermi_level_in_mid_gap_eV": 0.87, "growth_for_these_energies": {"favours_the_defect": "most", "chemical_potentials_from_elements_at_0_K_eV": {"Cl": -2.09, "O": -1.82}, "in_equilibrium_with": ["elemental Te", "solid Ba₃Te₄O₁₁ from the Materials Project", "solid Ba₆(Te₂O₆)(TeO₃)₂Cl₄ (structure by analogy)"]}}, "ground_state": {"method": "r²SCAN", "program": "our DFT code", "energy_above_hull_meV_per_atom": 0, "magnetic_order": "none"}, "repeats": [{"of": "the study of a defect", "report": ["With r²SCAN, our DFT code recomputed the charge states that are stable or nearly so, on VASP's structures, with its own PAW files and elemental energies. The conditions of growth, the permittivity and HSE06's shift of the band edges weren't recomputed. Our DFT code's orbitals weren't examined, so VASP's runs decide which states count, and which of them move with a band edge. VASP's values are in brackets. Counting from the valence-band top, it has (+1/−1) at 3.10 eV (3.12 eV). The defect's formation energy in mid-gap is 0.77 eV (0.87 eV), and its emission peaks at 1.94 eV (1.95 eV). The band is 0.73 eV wide (0.73 eV) at 300 K, but that keeps the phonons' energy from VASP's forces. The light is that of the transition that was picked from VASP's levels, and its relaxation is 1.39 eV (1.38 eV).", "The light's figures are only for information in both codes.", "The repeat doesn't remove any doubt that the notes give."], "run_times": {"this_calculation": ["Our DFT code, r²SCAN single point, 5 runs (60 atoms, 1 k-point): from 16 s to 35 s (spin-polarised) on 4 vCPUs (AMD EPYC), summing to 1.9 min.", "pydefect, finite-size charge corrections, 3 runs: 2 s each on 4 vCPUs (AMD EPYC), summing to 6 s.", "Our DFT code, r²SCAN single point with band energies, 2 runs (10 atoms, 108 k-points): 10 s (bands at 16 k-points) and 16 s (bands at 26 k-points) on 4 vCPUs (AMD EPYC).", "Together these used 9.6 vCPU-minutes."]}}], "notes_on_the_results": {"notes": ["Aligned by the mean electrostatic potential, HSE06's valence-band top lies 0.53 eV below r²SCAN's, and its conduction-band bottom 0.23 eV above r²SCAN's, whose gap is 3.13 eV with the supercell's settings. These values leave out spin–orbit coupling, which hardly changes the ground state's gap. Unless it is said below, a deep level stays put while those edges move, so its depth changes by that edge's shift.", "At a charge of +1, it has 2 Te at 2.78 to 2.92 Å, 3 Ba at 3.15 to 3.25 Å and 4 O at 3.16 to 3.28 Å, where O had 2 Te at 1.87 to 2.79 Å, 4 O at 2.85 to 3.34 Å and 3 Ba at 2.95 to 3.28 Å, and one Te atom has moved 0.7 Å away from the defect's site. At a charge of −1, it has 2 Te at 2.79 to 3.25 Å, 3 Ba at 3.02 to 3.24 Å and 5 O at 3.13 to 3.31 Å, where O had 2 Te at 1.87 to 2.79 Å, 5 O at 2.85 to 3.48 Å and 3 Ba at 2.95 to 3.28 Å, and lies 0.3 Å off the site, and one Te atom has moved 1.1 Å away from the defect's site.", "The following capture's numbers are only for information, and aren't settled, since the energy of one of its two charges isn't. At a charge of 0 the defect can capture a hole from the valence-band top, which frees 3.33 eV. The atoms then move, by 4.8 amu^½ Å in mass-weighted distance, and give 1.38 eV to phonons, so the emission peaks at 1.95 eV. Of that relaxation, 0.35 eV is the correction for the cell's size, mostly for the ions' polarisation beyond it. The motion and its forces are only those within the cell. By the forces that set off that motion, the phonons' mean energy is 54 meV, and so the Huang–Rhys factor is 25. That makes the band 0.64 eV wide at half its height in the cold, and 0.73 eV at 300 K. The two states' parabolas cross 0.69 eV up, which is the classical barrier to capture without light. Any error in HSE06's gap passes into these energies. This capture is at the level (+1/0), 3.33 eV above the valence-band top and 0.57 eV below the conduction-band bottom. That isn't among the levels above, since the state at a charge of 0 misses being stable by 0.20 eV where it comes nearest. In that state the electron traps itself. 30% of its orbital is on one Te, with 26% in all on two O and 7% on another Te nearby. The first Te's 3 bonds to O, of 1.84 to 1.99 Å, lengthen by between 0.07 and 0.13 Å, and its bond to Cl, of 2.78 Å, shortens by 0.09 Å.", "At a charge of −1 the extra electrons spread widely from each of the search's usual starting structures that settled in PBEsol, whose conduction band lies too low. So three distorted starting structures were relaxed again at a k-point where that band lies 0.10 eV higher. The lowest structure that kept those electrons localised was relaxed in r²SCAN at the usual k-point, and kept them there too.", "At a charge of −1, but for the move of the conduction-band bottom to HSE06's, electrons are bound hardly more deeply than in the perfect crystal, if at all, and may lie on the host. So that charge isn't counted. Whether a charge more negative than +1 is stable isn't known, since that turns on an energy that this method can't give.", "These numbers aren't settled, and are only for information. With the Fermi level at the valence-band top, the formation energy came out at 2.25 eV at a charge of 0 and 5.17 eV at −1. Counted from the valence-band top, the runs put the level (+1/−1) at 3.12 eV.", "Cl₂ and O₂ are taken as no richer than at 1000 K and 1 bar, and all else is at 0 K. With the Fermi level less than 1.08 eV above the valence-band top its energy is below zero, so it would form until it had pushed the Fermi level back.", "Only the nearest neighbours are listed, so longer bonds may be left out. HSE06 often makes so wide a gap too narrow, by a few tenths of an eV or, in the widest, by over 2 eV, so levels may lie further from one edge or both than is given, and one just inside the true gap may be missed. The edges' error also passes into the formation energies of charged states, and of those with a shallow or localised carrier."]}, "run_times": {"this_property": ["Our DFT code, r²SCAN single point (10 atoms, 48 k-points): 10 s on 4 vCPUs (Intel Xeon 6975P-C).", "Our DFT code, HSE06 single point with band energies (10 atoms, 36 k-points, bands at 4 k-points): 57 s on 16 vCPUs (AMD EPYC).", "Our DFT code, r²SCAN single point with band energies (10 atoms, 108 k-points, bands at 4 k-points): 12 s on 4 vCPUs (AMD EPYC).", "Our DFT code, r²SCAN DFPT Γ-point phonons, permittivity and Born charges with their ground state (10 atoms, 48 k-points, further k-points of its own for the field's response): 4.5 min on 4 vCPUs (AMD EPYC 7R43).", "Our DFT code, r²SCAN DFPT Γ-point phonons with their ground state (10 atoms, 200 k-points): 18 s on 16 vCPUs (AMD EPYC 9R45).", "pydefect, finite-size charge corrections, 13 runs: 2 to 4 s each on 4 vCPUs, summing to 31 s.", "Its runs, timed or not, include those on the perfect crystal, and any on an element, but not those behind its hull of competing phases."]}}